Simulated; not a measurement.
{"formula": "Sr2GaWO6", "space_group": "P2_1/c", "property": "relaxed structure and formation energy", "method": {"name": "r²SCAN+U (U = 3 eV on W)", "program": "dft", "known_error": "On oxides and halides with a U in our tests, it missed measured formation enthalpies by 0.03 eV per atom and volumes by 1% on average. Its competing phases and elements may have used any of our builds. Put on one zero, their energies agreed within 0.13 meV per atom in nine of ten, but about one magnetic run in fifty ended in another state."}, "notes": ["A learned potential took the relaxation's first steps, and DFT finished it. No distortion of lower symmetry was looked for, except any that an order of spins or orbitals brings, so the crystal may be unstable against one.", "The values with spin–orbit coupling rest on a further run, with no atom moved and the spins started along c. All the others leave it out.", "The hull is built from a list of measured and predicted phases of these elements, in the same method. Most of those were relaxed by a learned potential and then loosely by DFT, which in a few left the potential's cell as it was.", "The energies of the metals with a U, and of O₂, F₂ and Cl₂, each have a shift that is fitted to measured formation enthalpies.", "A label such as O1 counts that element's sites, in the structure's order.", "Our list of phases has no other structure of this formula, so none was compared.", "The formation energy isn't corrected for spin–orbit coupling.", "The gap in r²SCAN+U may be too narrow, but a U on Mo or W can also open a gap in a crystal that is really a metal.", "The magnetic orders were compared without spin–orbit coupling, which is strong on W, and can change which is lowest.", "r²SCAN+U can choose the wrong magnetic order, or give one to a crystal that really has none.", "A U can give moments to a compound with one d electron that really has none, as it does the metal SrVO₃, and VO₂, whose ions really pair."], "caution": "Some of these results are doubtful; see the notes after them.", "structure": {"cell": {"a": 5.571, "b": 5.535, "c": 9.654, "beta": 125.16}, "sites": [["Sr", "4e", 0.2486, 0.0017, 0.7494], ["Ga", "2a", 0, 0, 0], ["W", "2d", 0.5, 0, 0.5], ["O", "4e", 0.2196, 0.2514, 0.4756], ["O", "4e", 0.2403, 0.7547, 0.4801], ["O", "4e", 0.2905, -0.001, 0.2475]], "relaxed_in": "r²SCAN+U (U = 3 eV on W)", "before_relaxation": {"source": "a calculated one from the Alexandria database", "space_group": "P2_1/c", "cell": {"a": 5.662, "b": 5.614, "c": 9.788, "beta": 125.21}, "sites": [["Sr", "4e", 0.2469, 0.0094, 0.7487], ["Ga", "2a", 0, 0, 0], ["W", "2d", 0.5, 0, 0.5], ["O", "4e", 0.2035, 0.2399, 0.4708], ["O", "4e", 0.2459, 0.7427, 0.4755], ["O", "4e", 0.2993, 0.0016, 0.2472]]}}, "values": {"formation_energy_eV_per_atom": -2.713, "energy_above_hull_meV_per_atom": 28, "band_gap_eV": 1.36, "gap_is_direct": false, "least_direct_gap_eV": 1.38, "density_g_per_cm3": 7.16, "volume_Å3_per_atom": 12.17, "magnetic_order": "ferromagnetic", "kind_of_order_is_decided_in_this_method": true, "net_moment_μB_per_formula_unit": 1.0, "band_gap_with_spin_orbit_eV": 1.36, "dimensions_of_bonding": 3, "is_polar": false, "nearest_neighbours_Å": {"W–O": 1.91, "Ga–O": 1.94, "Sr–O": 2.55}, "neighbours": {"Sr": "12 O at 2.55 to 3.02 Å [SrO₁₂ cuboctahedron]", "Ga": "6 O (2 at 1.94, 2 at 1.97 and 2 at 2.03 Å) [GaO₆ octahedron]", "W": "6 O (2 at 1.91, 2 at 2.00 and 2 at 2.01 Å) [WO₆ octahedron]", "O1": "1 Ga at 1.94 Å, 1 W at 2.00 Å (Ga–O–W 169°) and 4 Sr at 2.64 to 2.95 Å", "O2": "1 W at 1.91 Å, 1 Ga at 2.03 Å (W–O–Ga 171°) and 4 Sr at 2.66 to 2.91 Å", "O3": "1 Ga at 1.97 Å, 1 W at 2.01 Å (Ga–O–W 166°) and 4 Sr at 2.55 to 3.02 Å"}, "shortest_distances_of_other_pairs_Å": {"Sr–Ga": 3.39, "Sr–W": 3.39, "Sr–Sr": 3.92, "Ga–W": 3.93}, "lowest_mixture_of_other_formulas": [{"formula": "Sr7W4O19", "space_group": "C2/m", "share_of_atoms": 0.625, "formation_energy_eV_per_atom": -2.918, "structure_is_from": "the Materials Project"}, {"formula": "SrGa2O4", "space_group": "P2_1/c", "share_of_atoms": 0.292, "formation_energy_eV_per_atom": -2.545, "structure_is_from": "the Materials Project"}, {"formula": "Sr3Ga4O9", "space_group": "P-1", "share_of_atoms": 0.067, "formation_energy_eV_per_atom": -2.631, "structure_is_from": "the Materials Project"}, {"formula": "W", "share_of_atoms": 0.017}], "energy_above_that_mixture_meV_per_atom": 28}, "notes_on_the_results": {"notes": ["Through its 12 O, Sr shares faces with 6 Sr, 4 Ga and 4 W, and corners with 12 Sr. Through its 6 O, Ga shares faces with 8 Sr, and corners with 6 W. Through its 6 O, W shares faces with 8 Sr, and corners with 6 Ga.", "The formation energy is relative to fcc Sr (ferromagnetic in r²SCAN, unlike the real metal; the moments lower that metal by about 8 meV per Sr atom), α-Ga, W's fitted energy and O₂'s fitted energy.", "The lowest calculated mixture of competing phases rests on the fitted energy of W, with which that metal's compounds are usually off by 0.1 eV for each of its atoms, and seldom by over 0.3. Alloys and other metal-rich compounds of W are left out in r²SCAN+U, and one of them might lower the mixture.", "Occupations of the d shells' natural orbitals, out of 1 for each spin, with U = 3 eV on W: W, majority 0.98, 0.38, 0.35, 0.33, 0.31 and minority 0.36, 0.35, 0.28 × 2, 0.24.", "The electrons with a U may settle in several states, and this is the lowest that a search found in this cell.", "The band gap is indirect, from a point near k = (0.11, 0, 0.31) to Γ. Both edges of the gap belong to the majority spin. The least direct gap within one spin lies at a point near k = (0, 0, 0.39). Here k is in the reciprocal axes of the conventional cell."]}, "run_times": {"relaxation_and_ground_state": ["The learned potential PET-MAD, first guess at the structure, which DFT may not use (20 atoms): 13 s on 4 vCPUs (Intel Xeon).", "r²SCAN+U single point (20 atoms, 36 k-points, spin-polarised): 38 s on 4 vCPUs (AMD EPYC).", "r²SCAN+U search for the lowest filling of the orbitals, 2 runs (20 atoms, 12 k-points, spin-polarised, light settings): 16 s to 7.2 min each on 4 vCPUs (AMD EPYC).", "r²SCAN+U single point, 6 runs (20 atoms): from 10 s (36 k-points, light settings) to 22 s (36 k-points, spin-polarised) on 4 vCPUs (AMD EPYC), summing to 97 s.", "r²SCAN+U single point, 8 runs (spin-polarised, light settings): from 10 s (20 atoms, 36 k-points) to 21 s (80 atoms, 8 k-points) on 16 vCPUs (AMD EPYC), summing to 2.1 min.", "r²SCAN+U relaxation, 9 runs (spin-polarised): from 25 s (20 atoms, 150 k-points, 2 steps) to 3.9 min (40 atoms, 96 k-points, 2 steps) on 16 vCPUs (AMD EPYC), summing to 16 min.", "r²SCAN+U single point with band energies, 4 runs (20 atoms, spin-polarised): from 12 s (24 k-points, bands at 18 k-points) to 40 s (192 k-points, bands at 93 k-points) on 16 vCPUs (AMD EPYC), summing to 97 s.", "r²SCAN+U+SOC single point with band energies (20 atoms, 24 k-points, bands at 18 k-points): 27 s on 16 vCPUs (AMD EPYC).", "Together these used 6.1 vCPU-hours."]}}